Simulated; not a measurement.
{"formula": "Ca3Ga5", "space_group": "Cmcm", "property": "phonon spectrum", "method": {"name": "harmonic phonons by finite displacements in r²SCAN", "program": "The DFT code for the forces and phonopy 4.13 for the interpolation, with our own scripts for the force constants and sums", "known_error": "In our tests on crystals that r²SCAN makes metals without moments, the entropy at 298 K was typically 2% from the measured one and at worst 13% too low (13 crystals), the highest optical frequency at Γ, without any longitudinal shift, typically 4% and at worst 14% (14), and the zone's boundary wasn't tested."}, "notes": ["The force constants are from frozen waves at 12 distinct wavevectors, on a superlattice that is at least 17 Å across.", "The k-mesh stands for a supercell 37 Å across, and not the 48 or more that we aim at in a metal, to keep within our limits on one calculation's memory and time. The softest waves were calculated again with more k-points.", "The electrons are smeared by 0.15 eV, which weakens any anomaly that comes from the Fermi surface.", "The sums over the modes are given whether or not the crystal survives to each temperature, and leave out anharmonicity, thermal expansion and the electrons' part.", "The k-points can move a metal's low modes far: in our tests a denser mesh raised one by half in one metal, and made a large imaginary one real in another.", "An instability that the Fermi surface causes between the calculated wavevectors could be missed, as could a weak one to a uniform strain.", "The Debye temperature is that of a Debye spectrum with the same mean frequency, and can lie far from the usual one, which rests on the sound waves.", "The dispersion's lines are in the reciprocal axes of the conventional cell, and run from Γ up to the wave that doubles the primitive cell. A point with * is interpolated, which is least sure for the lowest branches, and can make a real mode imaginary.", "Wavevectors q are in the reciprocal axes of the conventional cell. After ≡ comes the shortest equivalent one."], "values": {"has_imaginary_modes": false, "highest_frequency_cm-1": 222, "optical_frequencies_at_gamma_cm-1": [57, 61, 68, 80, 87, 90, 100, 100, 105, 105, 107, 109, 115, 120, 124, 129, 135, 137, 139, 149, 153, 155, 156, 158, 159, 162, 163, 168, 168, 175, 179, 179, 181, 183, 185, 191, 194, 200, 201, 201, 204, 206, 206, 211, 214], "frequencies_at_zone_boundary_cm-1": {"q = (0, 0, 1/2)": [33, 33, 36, 36, 51, 51, 86, 86, 95, 95, 100, 100, 106, 106, 114, 114, 126, 126, 131, 131, 138, 138, 153, 153, 156, 156, 160, 160, 160, 160, 166, 166, 177, 177, 180, 180, 186, 186, 192, 192, 201, 201, 204, 204, 206, 206, 213, 213], "q = (1, 0, 0) ≡ (0, 1, 0)": [66, 68, 83, 83, 86, 86, 92, 94, 95, 95, 99, 101, 110, 111, 113, 130, 130, 133, 138, 139, 140, 141, 144, 146, 149, 152, 155, 156, 162, 162, 163, 165, 165, 170, 174, 181, 182, 188, 189, 193, 201, 201, 204, 204, 205, 217, 219, 222], "q = (1, 0, 1/2) ≡ (0, 1, 1/2)": [74, 74, 74, 74, 89, 89, 91, 91, 94, 94, 104, 104, 106, 106, 125, 125, 133, 133, 136, 136, 139, 139, 144, 144, 154, 154, 156, 156, 156, 156, 164, 164, 167, 167, 178, 178, 185, 185, 190, 190, 200, 200, 203, 203, 212, 212, 221, 221], "q = (1/2, 1/2, 0)": [82, 85, 90, 90, 94, 95, 102, 103, 106, 107, 109, 110, 116, 117, 117, 118, 120, 126, 127, 133, 134, 137, 139, 142, 146, 151, 151, 152, 159, 160, 169, 170, 171, 179, 181, 184, 186, 192, 194, 194, 197, 204, 206, 206, 209, 210, 210, 215], "q = (1/2, 1/2, 1/2)": [83, 83, 90, 90, 97, 97, 100, 100, 105, 105, 112, 112, 118, 118, 119, 119, 121, 121, 127, 127, 138, 138, 143, 143, 145, 145, 152, 152, 160, 160, 169, 169, 174, 174, 183, 183, 188, 188, 195, 195, 201, 201, 206, 206, 209, 209, 213, 213]}, "dispersion_cm-1": {"(ζ, 0, 0)": {"ζ = 0": [0, 0, 0, 57, 61, 68, 80, 87, 90, 100, 100, 105, 105, 107, 109, 115, 120, 124, 129, 135, 137, 139, 149, 153, 155, 156, 158, 159, 163, 163, 167, 168, 175, 179, 179, 181, 183, 185, 191, 194, 200, 201, 201, 204, 206, 206, 211, 214], "ζ = 1/2": [84, 87, 88, 93, 95, 97, 98, 101, 101, 106, 108, 111, 112, 114, 118, 119, 125, 128, 129, 134, 137, 141, 142, 142, 143, 147, 150, 156, 158, 163, 166, 168, 169, 178, 179, 187, 191, 192, 192, 195, 195, 199, 201, 203, 210, 212, 213, 214], "ζ = 1": [66, 68, 83, 83, 86, 86, 92, 94, 95, 95, 99, 101, 110, 111, 113, 130, 130, 133, 138, 139, 140, 141, 144, 146, 149, 152, 155, 156, 162, 162, 163, 165, 165, 170, 174, 181, 182, 188, 189, 193, 201, 201, 204, 204, 205, 217, 219, 222]}, "(0, ζ, 0)": {"ζ = 0": [0, 0, 0, 57, 61, 68, 80, 87, 90, 100, 100, 105, 105, 107, 109, 115, 120, 124, 129, 135, 137, 139, 149, 153, 155, 156, 158, 159, 163, 163, 167, 168, 175, 179, 179, 181, 183, 185, 191, 194, 200, 201, 201, 204, 206, 206, 211, 214], "ζ = 1/2": [43, 45, 69, 70, 71, 72, 84, 93, 95, 100, 102, 104, 106, 110, 111, 121, 123, 125, 130, 131, 136, 144, 148, 150, 150, 153, 154, 157, 161, 161, 162, 169, 173, 176, 182, 183, 185, 189, 192, 197, 197, 199, 201, 201, 203, 209, 216, 219], "ζ = 1": [66, 68, 83, 83, 86, 86, 92, 94, 95, 95, 99, 101, 110, 111, 113, 130, 130, 133, 138, 139, 140, 141, 144, 146, 149, 152, 155, 156, 162, 162, 163, 165, 165, 170, 174, 181, 182, 188, 189, 193, 201, 201, 204, 204, 205, 217, 219, 222]}, "(0, 0, ζ)": {"ζ = 0": [0, 0, 0, 57, 61, 68, 80, 87, 90, 100, 100, 105, 105, 107, 109, 115, 120, 124, 129, 135, 137, 139, 149, 153, 155, 156, 158, 159, 163, 163, 167, 168, 175, 179, 179, 181, 183, 185, 191, 194, 200, 201, 201, 204, 206, 206, 211, 214], "ζ = 1/4*": [17, 19, 27, 47, 52, 72, 76, 87, 94, 97, 99, 103, 105, 108, 109, 118, 121, 125, 129, 135, 136, 139, 150, 154, 155, 158, 158, 159, 162, 162, 166, 168, 176, 179, 179, 180, 185, 186, 191, 194, 201, 201, 202, 205, 206, 206, 212, 214], "ζ = 1/2": [33, 33, 36, 36, 51, 51, 86, 86, 95, 95, 100, 100, 106, 106, 114, 114, 126, 126, 131, 131, 138, 138, 153, 153, 156, 156, 160, 160, 160, 160, 166, 166, 177, 177, 180, 180, 186, 186, 192, 192, 201, 201, 204, 204, 206, 206, 213, 213]}}, "density_of_states": {"bin_width_cm-1": 20, "percent_of_modes": [0, 0, 2, 4, 12, 14, 14, 15, 11, 15, 13, 0]}, "mean_frequency_cm-1": 145, "mean_frequency_by_element_cm-1": {"Ca": 161, "Ga": 136}, "debye_temperature_of_the_mean_frequency_K": 279, "widest_gap_cm-1": 0, "zero_point_energy_meV_per_atom": 27.0, "vibrational_free_energy_meV_per_atom": {"50 K": 27, "100 K": 23, "200 K": 2, "298 K": -30, "600 K": -171, "1000 K": -418}, "vibrational_entropy_J_per_K_mol_atoms": {"50 K": 3.3, "100 K": 12.2, "200 K": 26.3, "298 K": 35.7, "600 K": 52.7, "1000 K": 65.3}, "isochoric_heat_capacity_J_per_K_mol_atoms": {"50 K": 7.9, "100 K": 17.4, "200 K": 22.6, "298 K": 23.9, "600 K": 24.7, "1000 K": 24.8}, "isochoric_specific_heat_at_298_K_J_per_g_K": 0.407, "mean_on_site_force_constant_N_per_m": {"Ca": 65, "Ga": 84}, "rms_displacement_along_one_axis_at_298_K_Å": {"Ca": 0.099, "Ga": 0.094}, "rms_displacement_along_one_axis_at_0_K_Å": {"Ca": 0.053, "Ga": 0.045}, "rms_displacement_by_axis_at_298_K_Å": {"Ca": {"a": 0.099, "b": 0.098, "c": 0.1}, "Ga": {"a": 0.091, "b": 0.096, "c": 0.095}}}, "structure": {"cell": {"a": 4.424, "b": 10.715, "c": 14.946}, "sites": [["Ca", "4c", 0, 0.1294, 0.25], ["Ca", "8f", 0, 0.4107, 0.1094], ["Ga", "4c", 0, 0.8353, 0.25], ["Ga", "8f", 0, 0.116, 0.0335], ["Ga", "8f", 0, 0.2922, 0.5996]], "relaxed_in": "r²SCAN", "starting_structure": "a calculated one from the Materials Project"}, "ground_state": {"method": "r²SCAN", "program": "dft", "energy_above_hull_meV_per_atom": 0, "magnetic_order": "none"}, "notes_on_the_results": {"notes": ["The zone's boundary is listed only where a wave doubles the cell. The softest mode there has 76% of its kinetic energy on Ga and 24% on Ca, and moves the atoms mostly along b.", "The spectrum has no gap wider than 6 cm⁻¹."]}, "run_times": {"this_property": ["r²SCAN single point (16 atoms, 160 k-points): 81 s on 4 vCPUs (Intel Xeon).", "r²SCAN single point, 151 runs: from 18 s (16 atoms, 160 k-points) to 7.7 min (64 atoms, 40 k-points) on 16 vCPUs, summing to 6.5 h.", "phonopy, phonon spectrum and thermal properties from given force constants (16 atoms): 3 s on 4 vCPUs (AMD EPYC).", "phonopy, phonon density of states from given force constants (16 atoms): 2 s on 4 vCPUs (AMD EPYC).", "phonopy, phonon dispersion from given force constants (16 atoms): 2 s on 4 vCPUs (AMD EPYC).", "Together these used 104 vCPU-hours."]}}